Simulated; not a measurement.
{"formula": "TiFeCoGa", "space_group": "F-43m", "property": "second-order optical susceptibility", "method": {"name": "r²SCAN perturbation theory to third order, for the electrons at low frequency with the ions held", "program": "The DFT code, with our own scripts for the figures over directions", "known_error": "The error of these figures isn't known, since our tests against measurement counted no such run."}, "notes": ["The response has local fields but no excitons, and keeps r²SCAN's own gap, which is about 0.1 eV on its k-mesh, though a mesh can miss the band edges.", "A direction in square brackets is a lattice vector's.", "The remaining notes are on the crystal's structure and ground state.", "r²SCAN puts the magnetic metals Cr, Fe and Co too low in energy beside many of their compounds, so one that has been made can seem unstable, most of all where that element is among its competing phases.", "In an intermetallic compound, boride, carbide or silicide of a transition metal, the gap in r²SCAN can be too wide as well as too narrow."], "caution": "Some of these results are doubtful; see the notes after them.", "structure": {"cell": {"a": 5.758}, "sites": [["Ti", "4a", 0, 0, 0], ["Fe", "4c", 0.25, 0.25, 0.25], ["Co", "4d", 0.75, 0.75, 0.75], ["Ga", "4b", 0.5, 0.5, 0.5]], "relaxed_in": "r²SCAN", "starting_structure": "a calculated one from the Materials Project"}, "values": {"powder_d_pm_per_V": null, "largest_d_with_pump_and_harmonic_polarised_alike_pm_per_V": null}, "ground_state": {"method": "r²SCAN", "program": "dft", "energy_above_hull_meV_per_atom": 43, "magnetic_order": "none"}, "notes_on_the_results": {"notes": ["This run failed a check, so its figures are only in these notes, as calculated, and aren't given as values. In r²SCAN the gap is only 0.09 eV, under our limit of 0.3 eV, below which a response of third order may be far off. In r²SCAN the least direct gap is only 0.09 eV, under our limit of 0.7 eV, below which a response of third order depends strongly on the gap, and may not be converged.", "d = χ⁽²⁾/2 in pm/V, with x, y and z along a, b and c: d₁₄ = −4440, and symmetry gives the rest.", "Kurtz and Perry's root mean square over orientations, as for a powder, is 3752 pm/V. With the pump and its harmonic polarised alike, d reaches 5127 pm/V, along [111].", "The electrons' refractive index at low frequency is 7.384. Miller's ratio, the powder's d over the cube of the mean susceptibility of 53.5, is 0.024 pm/V. The run bounds its own numerical error at 3.85 pm/V in an entry of d."]}, "run_times": {"this_property": ["r²SCAN DFPT Raman tensors and χ⁽²⁾ with their ground state (4 atoms, 6×6×6 k-mesh, 19×19×19 k-mesh for the density and further k-points of its own for the field's response): 84 s on 16 vCPUs (AMD EPYC)."]}}